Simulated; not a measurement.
{"formula": "Rh3B", "space_group": "Imm2", "property": "electric field gradients and quadrupole couplings", "method": {"name": "r²SCAN", "program": "dft", "known_error": "In our tests on 74 crystals, none a known magnet or with a U, 83 quadrupole couplings lay typically 10% from the measured ones, but small ones can be far off, and in four salts with nearly degenerate d orbitals Fe's Mössbauer splittings were mostly 1.6 to 3 times too large."}, "notes": ["The gradients are for atoms at rest. Vzz is the tensor's principal value of largest size. A coupling is the size of eQVzz/h, for the isotope's tabulated quadrupole moment Q (Stone, IAEA, INDC(NDS)-0833, 2021). A site's number counts its element's sites in the structure's order.", "The gradients are those of the magnetic state, whose order, uneven filling of the orbitals or slight distortion can give a site a gradient or an asymmetry that the structure's symmetry forbids. Where it makes a site's atoms differ, the largest is given. An NQR line leaves out the hyperfine field of that order, which would split it."], "caution": "Some of these results are doubtful; see the notes after them.", "structure": {"cell": {"a": 2.773, "b": 7.572, "c": 4.638}, "sites": [["Rh", "2a", 0, 0, 0], ["Rh", "4d", 0, 0.1865, 0.4869], ["B", "2b", 0, 0.5, 0.1591]], "relaxed_in": "r²SCAN", "starting_structure": "a calculated one from the Alexandria database"}, "values": {"sites": {"Rh1": {"Vzz_1e21_V_per_m2": -1.81, "asymmetry": 0.9}, "Rh2": {"Vzz_1e21_V_per_m2": -2.75, "asymmetry": 0.28}, "B": {"Vzz_1e21_V_per_m2": -0.29, "asymmetry": 0.09, "Vzz_axis": "along a", "isotope": "11B", "quadrupole_coupling_size_MHz": 0.287, "highest_NQR_line_MHz": 0.144}}}, "ground_state": {"method": "r²SCAN", "program": "dft", "energy_above_hull_meV_per_atom": 62, "magnetic_order": "ferromagnetic", "kind_of_order_is_decided_in_this_method": false}, "notes_on_the_results": {"notes": ["By Löwdin's projections, B's p orbital along the axis of Vzz holds 0.82 electrons, and the two across it 0.83 each on average. These counts move charge from anions to cations, so they compare only between sites with like neighbours, and to about 0.03 electron. In our tests an imbalance of under 0.2 electron followed the gradient poorly.", "At Rh1 and Rh2, a coarser mesh of k-points may change the gradient by up to a quarter, or by 0.04 × 10²¹ V/m² where it is small.", "Where the asymmetry is near 1, Vzz's sign and axis say little.", "The remaining notes are on the crystal's structure and ground state.", "Another structure of this formula, one built by analogy with a form of Co₃B, in space group Pnma, lies 27 meV per atom below the crystal.", "The magnetic order is undecided, since the lowest states are too close to rank with confidence. DFT often gives a metal weak moments that the real one lacks, so this one's may not be real."]}, "run_times": {"this_property": ["r²SCAN single point with electric field gradients, 2 runs (4 atoms, spin-polarised): 99 s (8,640 k-points) and 4.1 min (20,480 k-points) on 16 vCPUs (Intel Xeon).", "r²SCAN single point (4 atoms, 4,320 k-points, spin-polarised): 75 s on 16 vCPUs (Intel Xeon).", "Together these used 1.9 vCPU-hours."]}}